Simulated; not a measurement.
{"formula": "HoCu3Fe4O12", "space_group": "Im-3", "property": "band gap", "method": {"name": "HSE06, without phonons or spin–orbit coupling", "program": "our DFT code", "known_error": "In our tests on 44 magnetic insulators of 3d metals, HSE06 missed the measured gap, mostly an edge of absorption, by 0.7 eV on average, and was usually too wide."}, "notes": ["Whether the gap is direct is judged in the zone of the magnetic cell, which is twice as large as the crystal's primitive cell and folds its bands.", "Real 4f levels can lie within the gap, and absorb light below it.", "The remaining notes are on the crystal's structure and ground state.", "The measured crystal that matches it was made under high pressure, and may be only metastable at normal pressure.", "Ho is calculated as trivalent, with its 4f electrons held in the core, so their moment and levels are left out. Its PAW file is pslibrary's, regenerated with an added f projector that was set by agreement with VASP.", "r²SCAN binds monovalent Cu in oxides too weakly against divalent Cu and the metal, by about 0.1 eV for each Cu atom in our test against measurement. So it makes Cu₂O unstable against CuO and Cu, though the real one is stable.", "r²SCAN+U can choose the wrong magnetic order, or give one to a crystal that really has none."], "values": {"band_gap_eV": 2.05, "gap_type": "direct", "least_direct_gap_eV": 2.05, "sizes_of_the_largest_moments_within_atomic_spheres_μB": {"Fe": 3.97}}, "structure": {"cell": {"a": 7.357}, "sites": [["Ho", "2a", 0, 0, 0], ["Cu", "6b", 0, 0.5, 0.5], ["Fe", "8c", 0.25, 0.25, 0.25], ["O", "24g", 0, 0.1644, 0.3078]], "relaxed_in": "r²SCAN+U (U = 2.5 eV on Fe)", "starting_structure": "a measured one from the Crystallography Open Database"}, "ground_state": {"method": "r²SCAN+U", "program": "our DFT code", "energy_above_hull_meV_per_atom": 28, "band_gap_eV": 0.96, "magnetic_order_without_4f_moments": "antiferromagnetic"}, "run_times": {"this_property": ["Our DFT code, HSE06 single point with band energies (40 atoms, 3×3×3 k-mesh, bands at 4 k-points, spin-polarised): 5.7 min on 32 vCPUs (AMD EPYC)."]}}